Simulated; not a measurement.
{"formula": "Ca6Ge2NS", "space_group": "P2_1/c", "property": "relaxed structure and formation energy", "method": {"name": "r²SCAN+rVV10", "program": "dft", "known_error": "On compounds with a large volume per atom in our tests, it missed measured formation enthalpies by 0.06 eV per atom and volumes by 1.7% on average. Its competing phases and elements may have used any of our builds. Put on one zero, their energies agreed within 0.13 meV per atom in nine of ten, but about one magnetic run in fifty ended in another state."}, "notes": ["A learned potential took the relaxation's first steps, and DFT finished it. No distortion of lower symmetry was looked for, except any that an order of spins or orbitals brings, so the crystal may be unstable against one.", "The hull is built from a list of measured and predicted phases of these elements, in the same method. Most of those were relaxed by a learned potential and then loosely by DFT, which in a few left the potential's cell as it was.", "The states at the Fermi level are averaged over about 0.1 eV.", "A label such as Ca1 counts that element's sites, in the structure's order.", "Our list of phases has no other structure of this formula, so none was compared."], "caution": "Some of these results are doubtful; see the notes after them.", "structure": {"cell": {"a": 6.916, "b": 7.136, "c": 12.158, "beta": 124.66}, "sites": [["Ca", "4e", 0.1408, 0.2161, 0.4598], ["Ca", "4e", 0.2449, 0.6838, 0.4596], ["Ca", "4e", 0.3113, 0.0226, 0.2335], ["Ge", "4e", 0.2364, 0.0518, 0.7493], ["N", "2a", 0, 0, 0], ["S", "2d", 0.5, 0, 0.5]], "relaxed_in": "r²SCAN+rVV10", "before_relaxation": {"source": "a calculated one from the Alexandria database", "space_group": "P2_1/c", "cell": {"a": 6.996, "b": 7.202, "c": 12.244, "beta": 124.81}, "sites": [["Ca", "4e", 0.1422, 0.218, 0.4589], ["Ca", "4e", 0.2417, 0.6861, 0.4587], ["Ca", "4e", 0.3128, 0.0224, 0.2335], ["Ge", "4e", 0.236, 0.0514, 0.7493], ["N", "2a", 0, 0, 0], ["S", "2d", 0.5, 0, 0.5]]}}, "values": {"formation_energy_eV_per_atom": -1.111, "energy_above_hull_meV_per_atom": 55, "cohesive_energy_eV_per_atom": 4.04, "band_gap_eV": 0.0, "states_at_fermi_level_per_eV_per_atom": 0.5, "unenhanced_sommerfeld_coefficient_mJ_per_K2_per_mol_of_atoms": 1.18, "density_g_per_cm3": 2.91, "volume_Å3_per_atom": 24.68, "magnetic_order": "ferromagnetic", "kind_of_order_is_decided_in_this_method": false, "net_moment_μB_per_formula_unit": 0.83, "dimensions_of_bonding": 3, "is_polar": false, "nearest_neighbours_Å": {"Ca–N": 2.4, "Ca–S": 2.72, "Ca–Ge": 3.03}, "neighbours": {"Ca1": "1 N at 2.42 Å, 1 S at 2.72 Å (N–Ca–S 151°), 3 Ge (1 at 3.06, 1 at 3.40 and 1 at 3.41 Å) and 4 Ca at 3.39 to 3.42 Å", "Ca2": "1 N at 2.40 Å, 1 S at 2.73 Å, 3 Ge (1 at 3.03, 1 at 3.39 and 1 at 3.44 Å) and 4 Ca at 3.37 to 3.42 Å", "Ca3": "1 N at 2.40 Å, 1 S at 2.72 Å (N–Ca–S 155°) and 2 Ge at 3.06 and 3.11 Å [CaNSGe₂, with angles of 88 to 155°]", "Ge": "8 Ca at 3.03 to 3.44 Å [1 more Ca at 3.95 Å]", "N": "6 Ca (4 at 2.40 and 2 at 2.42 Å) [NCa₆ octahedron]", "S": "6 Ca (4 at 2.72 and 2 at 2.73 Å) [SCa₆ octahedron]"}, "lowest_mixture_of_other_formulas": [{"formula": "Ca3GeN", "space_group": "Pm-3m", "share_of_atoms": 0.5, "formation_energy_eV_per_atom": -0.899, "structure_is_from": "the Materials Project"}, {"formula": "Ca2Ge", "space_group": "Pnma", "share_of_atoms": 0.3, "formation_energy_eV_per_atom": -0.733, "structure_is_from": "the Materials Project"}, {"formula": "CaS", "space_group": "Fm-3m", "share_of_atoms": 0.2, "formation_energy_eV_per_atom": -2.485, "structure_is_from": "the Materials Project"}], "energy_above_that_mixture_meV_per_atom": 55}, "notes_on_the_results": {"notes": ["The formation energy is relative to fcc Ca, diamond Ge, N₂ molecules and orthorhombic S₈.", "The magnetic order is undecided, since the lowest states are too close to rank with confidence. DFT often gives a metal weak moments that the real one lacks, so this one's may not be real."]}, "run_times": {"relaxation_and_ground_state": ["The learned potential PET-MAD, first guess at the structure, which DFT may not use (20 atoms): 13 s on 4 vCPUs (Intel Xeon).", "r²SCAN+rVV10 single point, 19 runs: from 6 s (20 atoms, 72 k-points, light settings) to 84 s (20 atoms, 200 k-points, spin-polarised) on 16 vCPUs, summing to 10 min.", "r²SCAN+rVV10 relaxation (20 atoms, 72 k-points, spin-polarised, 5 steps): 41 s on 16 vCPUs (AMD EPYC).", "r²SCAN+rVV10 single point with band energies, 2 runs (20 atoms, 200 k-points, spin-polarised): 45 s (bands at 5 k-points) and 65 s (bands at 160 k-points) on 16 vCPUs (AMD EPYC).", "Together these used 3.4 vCPU-hours."]}}